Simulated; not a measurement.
{"formula": "Tl2TiW3O12", "space_group": "R-3m", "property": "band gap", "method": {"name": "HSE06, without phonons or spin–orbit coupling, but for the values that name the coupling", "program": "dft", "known_error": "In our tests on 25 oxides of early transition metals to which it gave 2 to 4 eV, HSE06 missed the measured gap, mostly an edge of absorption, by 0.4 eV on average, and was usually too wide."}, "notes": ["HSE06's band edges were sought on its k-mesh, at points where the ground state's bands lie at or near their edges, and where its own levels pointed to a narrower gap. So a place that symmetry doesn't fix is usually taken from those bands, and is only rough.", "The change that spin–orbit coupling makes to the gap is from HSE06 made self-consistent with it.", "Coordinates of k are in the reciprocal axes of the conventional cell."], "caution": "The crystal's structure or ground state is in some doubt; see the notes after the results.", "values": {"band_gap_eV": 3.91, "gap_type": "indirect, but nearly direct", "valence_top_at": "zone-boundary point k = (0, 0, 1.5)", "conduction_bottom_at": "Γ", "least_direct_gap_eV": 3.94, "least_direct_gap_at": "near k = (0.35, 0.35, 0)", "band_gap_with_spin_orbit_eV": 3.74, "gap_type_with_spin_orbit": "indirect", "least_direct_gap_with_spin_orbit_eV": 3.86}, "structure": {"cell": {"a": 7.262, "c": 17.625}, "sites": [["Tl", "6c", 0, 0, 0.3502], ["Ti", "3a", 0, 0, 0], ["W", "9d", 0.5, 0, 0.5], ["O", "18h", 0.1227, 0.8773, 0.1884], ["O", "18h", 0.1255, 0.8745, 0.9356]], "relaxed_in": "r²SCAN", "starting_structure": "a calculated one from the Alexandria database"}, "ground_state": {"method": "r²SCAN", "program": "dft", "energy_above_hull_meV_per_atom": 26, "band_gap_eV": 2.96, "band_gap_with_spin_orbit_eV": 2.8, "magnetic_order": "none"}, "notes_on_the_results": {"notes": ["The remaining notes are on the crystal's structure and ground state.", "The crystal lies 26 meV per atom above another structure of this formula, one built by analogy with a form of Tl₂TiTe₃O₁₂, in space group C2."]}, "run_times": {"this_property": ["HSE06 single point with band energies, 2 runs (18 atoms): 24 s (16 k-points, bands at 3 k-points) and 40 s (50 k-points, bands at 6 k-points) on 16 vCPUs (Intel Xeon).", "HSE06+SOC single point with band energies (18 atoms, 16 k-points, bands at 3 k-points): 2.3 min on 16 vCPUs (Intel Xeon).", "Together these used 54 vCPU-minutes."]}}